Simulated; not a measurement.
{"material": "amorphous Ge₁₅Te₅₅S₂₄Se₆", "family": "selector and phase-change alloys", "design": {"base": "Te", "second": "Ge", "second_percent": 15, "third": "Se", "third_percent": 6, "fourth": "S", "fourth_percent": 24}, "nominal_atomic_percent": {"Ge": 15.0, "S": 24.0, "Se": 6.0, "Te": 55.0}, "method": "One cell of this glass, which learned potentials quenched from the melt and DFT then relaxed. One cell's values scatter about the glass's. The melts were cooled under a load, which was chosen to bring six trial glasses near their measured densities. So fast a quench leaves more disorder than a real glass has, and the composition may really crystallise or unmix. VASP then calculated the cells in r²SCAN+rVV10 at one k-point, without spin. A cell counts as relaxed if no force is over 0.15 eV/Å. A learned potential proposes how the ions follow a strain or a field, and directions in which it slides are pinned. That can leave one cell's modulus a fifth too high. The moduli are Voigt's averages, an upper bound. Neighbours are counted within 0.4 Å of the sum of their covalent radii but not across four-membered rings, and their means are over the atoms. The mean bond length averages each kind of bond's median. The formation energy is from the elements' crystals and molecules, whose runs had their own cutoff and k-meshes, with no correction. The electrons' responses are plain r²SCAN's. The spectrum is of independent electrons on a finer mesh, with the empty bands raised by HSE06's shift. Tauc's line is fitted where α is 100,000 to 400,000 per cm. The index is at 1550 nm, from that spectrum alone. The index leaves out the defects' absorption, below the Tauc gap or under 0.25 eV in r²SCAN. A nearly gapless cell's index can be a fifth from the others'.", "check_against_measurements": {"summary": "Against measurements on chalcogenide films and glasses, this method's mean error, and its root-mean-square error in a change, were: density 3% low and 4% (32 cases, and 1 with no value); Young's modulus 14% low and 20% (32 cases); index 7% high and 11% (18 cases); dielectric constant κ 4% high and 24% (8 cases, and 2 with no value); Tauc gap 22% low and 29% (27 cases). Over amorphous materials of all sorts, they were 1% high and 2% for 50 bond lengths, and 1% high and 13% for 53 coordination numbers. Between like materials the Tauc gap did no better than predicting no change. There were too few cases to judge dielectric constant κ. No formation energy or thermal conductivity was compared.", "properties": {"density": {"bar": "met", "least_change_taken_as_resolved": "10%"}, "Young's modulus": {"bar": "missed, with an error in a change of 20%, against a bar of 13% and 44% for predicting no change", "least_change_taken_as_resolved": "22%"}, "refractive index": {"bar": "missed, with an error in a change of 11%, against a bar of 3.5% and 22% for predicting no change", "least_change_taken_as_resolved": "13%"}, "mean bond length": {"bar": "missed, with an error in a change of 2.7% among films, against a bar of 2% and 22% for predicting no change", "least_change_taken_as_resolved": "4%"}, "mean coordination number": {"bar": "missed, with an error in a change of 13% (15% among films), against a bar of 10% and 69% for predicting no change", "least_change_taken_as_resolved": "17%"}}, "failed": {"Tauc gap, between like materials": "an error in a change of 29%, against a bar of 9% and 24% for predicting no change"}}, "caution": "Some of these results are doubtful; see the notes after them.", "atoms_in_the_cell": {"Ge": 15, "S": 24, "Se": 6, "Te": 55}, "density_g_per_cm3": 4.798, "youngs_modulus_gpa": 17.838, "mean_coordination": 2.44, "mean_bond_length_angstrom": 2.557, "formation_energy_ev_per_atom": -0.054, "refractive_index": 3.806, "tauc_gap_ev": 0.954, "bulk_modulus_gpa": 15.328, "shear_modulus_gpa": 6.829, "hse06_gap_between_levels_at_gamma_ev": 0.405, "failures": ["It gave no response to a field. Its gap in r²SCAN is under 0.25 eV, which is too narrow for a finite field."], "structure_from_the_learned_potential": {"cubic_cell_side_angstrom": 14.776, "positions_angstrom": {"Ge": [[0.469, 12.005, 7.139], [3.434, 12.422, 8.85], [2.475, 14.499, 6.266], [5.766, 0.058, 14.186], [11.336, 11.472, 0.363], [10.0, 9.65, 12.636], [1.043, 3.236, 1.788], [5.404, 14.741, 10.446], [14.234, 12.027, 14.753], [4.775, 2.927, 12.419], [11.404, 9.61, 3.499], [2.881, 1.938, 4.427], [11.905, 11.95, 5.987], [2.682, 1.536, 14.682], [14.479, 11.421, 3.69]], "S": [[3.105, 3.472, 0.947], [2.713, 2.063, 12.509], [2.359, 14.558, 4.054], [10.257, 11.06, 2.264], [6.071, 2.232, 14.067], [12.493, 13.383, 0.429], [13.026, 10.129, 14.567], [3.207, 14.26, 10.077], [13.244, 11.234, 7.63], [1.595, 11.158, 8.856], [1.303, 11.135, 5.245], [3.785, 14.434, 0.368], [3.122, 1.812, 6.666], [7.49, 14.448, 0.782], [10.812, 7.509, 3.067], [12.982, 12.943, 4.295], [5.045, 5.13, 12.73], [6.088, 13.664, 12.323], [4.009, 12.972, 6.766], [0.5, 14.216, 7.24], [1.149, 3.28, 4.028], [9.624, 11.588, 13.722], [10.767, 10.059, 5.579], [13.604, 9.438, 3.241]], "Se": [[10.298, 8.082, 14.376], [5.529, 2.339, 10.285], [10.399, 13.492, 6.893], [0.556, 1.113, 0.811], [0.972, 12.134, 1.825], [4.934, 2.487, 3.43]], "Te": [[7.222, 5.405, 4.803], [11.907, 10.24, 10.959], [10.25, 0.149, 3.161], [11.133, 5.82, 13.41], [8.406, 4.666, 0.393], [10.298, 1.618, 13.96], [6.896, 10.876, 7.588], [10.193, 4.252, 9.693], [9.158, 1.435, 11.272], [8.913, 2.518, 3.964], [6.92, 8.222, 6.495], [12.125, 1.512, 6.913], [10.504, 6.633, 5.37], [9.697, 2.997, 7.249], [8.671, 13.254, 4.913], [6.92, 6.342, 9.11], [9.74, 10.517, 9.117], [13.579, 6.924, 12.453], [4.926, 6.516, 1.456], [12.112, 2.102, 1.64], [5.758, 8.771, 13.233], [1.63, 7.578, 3.555], [6.336, 13.401, 2.69], [13.861, 5.577, 10.113], [12.614, 2.738, 12.942], [4.16, 7.823, 9.938], [0.212, 2.215, 9.854], [6.492, 10.59, 0.412], [3.135, 5.239, 9.838], [12.811, 7.69, 8.521], [1.48, 7.782, 6.824], [7.864, 9.377, 11.164], [1.899, 8.518, 11.574], [9.515, 13.58, 10.342], [5.29, 10.941, 9.902], [1.371, 7.036, 0.819], [4.755, 10.721, 4.12], [6.279, 0.654, 4.644], [0.751, 12.601, 12.595], [9.99, 6.866, 8.775], [14.133, 3.369, 7.477], [7.234, 9.558, 4.025], [12.216, 1.539, 10.393], [14.183, 5.086, 1.076], [13.383, 6.804, 5.968], [7.621, 6.954, 1.867], [12.404, 13.525, 10.987], [2.511, 5.299, 7.144], [7.095, 14.169, 8.609], [7.51, 5.245, 12.596], [4.202, 6.429, 4.129], [11.136, 4.126, 3.242], [6.565, 4.278, 7.284], [3.949, 10.411, 1.461], [2.973, 10.755, 12.786]]}}, "structure_relaxed_by_dft": {"cubic_cell_side_angstrom": 14.791, "positions_angstrom": {"Ge": [[0.549, 11.941, 7.127], [3.49, 12.402, 8.888], [2.478, 14.474, 6.317], [5.722, 0.132, 14.241], [11.387, 11.588, 0.324], [9.989, 9.813, 12.628], [1.012, 3.36, 1.806], [5.276, 0.018, 10.466], [14.303, 12.136, 14.746], [4.837, 3.021, 12.485], [11.469, 9.64, 3.407], [2.806, 1.904, 4.431], [12.013, 11.904, 5.944], [2.681, 1.639, 14.738], [14.569, 11.479, 3.614]], "S": [[3.081, 3.614, 0.954], [2.793, 2.095, 12.552], [2.226, 14.548, 4.106], [10.293, 11.107, 2.209], [6.152, 2.29, 14.129], [12.568, 13.484, 0.493], [13.065, 10.253, 14.499], [3.105, 14.313, 10.018], [13.348, 11.102, 7.558], [1.71, 11.04, 8.796], [1.385, 11.183, 5.169], [3.786, 14.579, 0.509], [3.124, 1.789, 6.666], [7.448, 14.306, 0.744], [10.885, 7.56, 2.911], [13.065, 12.985, 4.28], [5.132, 5.222, 12.803], [5.938, 13.743, 12.362], [4.037, 12.941, 6.77], [0.531, 14.156, 7.359], [1.133, 3.344, 4.053], [9.63, 11.742, 13.735], [10.839, 10.04, 5.513], [13.668, 9.5, 3.149]], "Se": [[10.354, 8.239, 14.376], [5.567, 2.376, 10.348], [10.493, 13.388, 6.967], [0.546, 1.214, 0.847], [1.096, 12.119, 1.746], [4.874, 2.362, 3.362]], "Te": [[6.872, 5.349, 4.903], [11.909, 10.437, 10.879], [10.213, 0.144, 3.256], [11.154, 5.967, 13.386], [8.612, 4.733, 0.442], [10.156, 1.67, 14.066], [6.791, 10.721, 7.703], [10.509, 4.251, 9.552], [9.133, 1.33, 11.362], [8.78, 2.48, 3.9], [6.791, 7.883, 6.75], [12.237, 1.538, 6.87], [10.347, 6.736, 5.258], [9.882, 3.031, 7.071], [8.851, 13.243, 4.95], [6.823, 5.758, 9.119], [9.549, 10.486, 9.016], [13.505, 7.084, 12.198], [5.136, 6.459, 1.5], [12.214, 2.358, 1.563], [5.782, 8.856, 13.371], [1.894, 8.003, 3.05], [6.29, 13.24, 2.599], [13.789, 5.478, 9.964], [12.529, 2.722, 13.095], [4.202, 8.103, 9.974], [0.095, 2.424, 10.07], [6.845, 10.285, 0.672], [3.093, 5.45, 9.954], [12.695, 7.64, 8.334], [1.297, 7.677, 6.717], [7.918, 9.242, 11.156], [2.102, 8.682, 11.799], [9.289, 13.476, 10.322], [5.367, 11.042, 10.152], [1.305, 7.085, 0.502], [4.812, 10.465, 4.261], [6.178, 0.513, 4.545], [0.781, 12.769, 12.574], [9.892, 6.778, 8.429], [14.285, 3.308, 7.49], [7.397, 9.557, 4.541], [11.968, 1.638, 10.515], [14.128, 5.208, 1.131], [13.38, 6.782, 5.822], [7.771, 7.056, 1.935], [12.169, 13.196, 11.196], [2.55, 5.332, 7.258], [6.974, 14.278, 8.614], [7.597, 5.299, 12.705], [4.052, 6.341, 4.087], [10.928, 4.208, 3.212], [6.377, 3.848, 7.201], [4.262, 9.684, 1.65], [2.984, 11.059, 12.924]]}}, "notes_on_the_results": {"known_limit": "A later test found that the cells of amorphous Ge₁₅Te₅₅S₂₄Se₆ have partly unmixed. On average, Te is 81% of the atoms in a cell's richer half and 33% in the other, where a random mix would give about 63% and 47%. The means over the cells may therefore depend on their size, and needn't be a uniform film's. "}, "run_times": ["melt and quench on a learned NEP in LAMMPS, and an anneal on PET-MAD-S 1.6, 6 runs (100 atoms): 748 to 1,138 s each on 4 vCPUs (AMD EPYC, Intel Xeon).", "r²SCAN+rVV10 relaxation in VASP, 6 runs (100 atoms): 879 to 3,517 s each on 16 vCPUs (AMD EPYC, Intel Xeon).", "r²SCAN response to a field in VASP (100 atoms): 2,191 s on 16 vCPUs (Intel Xeon).", "r²SCAN+rVV10 force constants in VASP (100 atoms): 539 s on 16 vCPUs (AMD EPYC).", "r²SCAN+rVV10 elastic constants in VASP, 5 runs (100 atoms): 1,152 to 2,115 s each on 16 vCPUs (AMD EPYC, Intel Xeon).", "HSE06 levels in VASP, 4 runs (100 atoms): 155 to 256 s each on 16 vCPUs (AMD EPYC, Intel Xeon).", "r²SCAN optical spectrum in VASP, 4 runs (100 atoms): 424 to 893 s each on 16 vCPUs (AMD EPYC, Intel Xeon).", "r²SCAN response to a field in VASP, with no result, 3 runs: 105 to 10,881 s each on 16 vCPUs (AMD EPYC, Intel Xeon).", "r²SCAN+rVV10 elastic constants in VASP, with no result: 380 s on 16 vCPUs (AMD EPYC)."]}